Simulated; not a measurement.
{"formula": "BaAg2In2", "space_group": "C2/c", "property": "orbital make-up of the electronic states", "method": {"name": "r²SCAN, with Löwdin's projections of the states", "program": "our DFT code", "known_error": "In our tests on 61 crystals, our DFT code and VASP agreed within 0.05 eV on a centre and 1 point on a share nine times in ten, but another choice of orbitals often changes a share by 10 to 60% of itself, and typically moves a centre by 0.1 eV, or by 0.3 for an early metal's d and 0.7 for a metal's p."}, "notes": ["Our DFT code projects the states on free atoms' orbitals, made orthogonal by Löwdin's method, and our own script averages over energy, so counts and shares are approximate.", "A shell's centre is the mean energy of the middle 80% of its filled states, over all its element's atoms, and its marks are the means around their 10% and 90% points. Its count includes its share of the bonds, so a formally empty shell has one too.", "Energies are from the Fermi level, and states are counted down to −12 eV, or −17 for Ba 5p, In 5s and In 5p. A shell may have gaps between its marks, so its centre is a mean and needn't be a level. Weight in a distant band can pull a mark far out, and the centre too.", "Densities of states are of both spins, and are converged to about 5%, except beside narrow peaks and in dips. Those at the Fermi level are averaged over about 0.1 eV, so beside a steep edge they take in its tail.", "The rest of the states lies in shells that aren't named, such as most elements' outer s, or in no orbital, as between the atoms. Most metals' empty p shells aren't projected on, so their neighbours' counts and shares take in part of that weight.", "The empty d shell of Ba is projected on for the shares, and not for the counts.", "The d shell of Ba is wide enough to take in part of the neighbours' states, so its weight at the Fermi level can be too high.", "These states are calculated without spin–orbit coupling, which would split Ba 5p and In 5p."], "caution": "The crystal's structure or ground state is in some doubt; see the notes after the results.", "values": {"filled_shells": {"Ba 5p": {"electrons_per_atom": 6.0, "centre_eV": -14.07, "lower_mark_eV": -14.1, "upper_mark_eV": -14.0}, "Ag 4d": {"electrons_per_atom": 9.8, "centre_eV": -5.16, "lower_mark_eV": -6.0, "upper_mark_eV": -4.5}, "In 5s": {"electrons_per_atom": 1.5, "centre_eV": -5.4, "lower_mark_eV": -7.4, "upper_mark_eV": -1.6}, "In 5p": {"electrons_per_atom": 2.5, "centre_eV": -2.19, "lower_mark_eV": -6.0, "upper_mark_eV": -0.3}}, "states_at_the_fermi_level_per_eV_per_atom": 0.55, "mean_states_per_eV_per_atom_in_ranges_from_the_fermi_level": {"−1.5 to 0 eV": 0.44, "−0.3 to 0 eV": 0.51, "0 to 0.3 eV": 0.53, "0 to 1.5 eV": 0.44}, "shares_at_the_fermi_level_percent": {"In 5p": 55, "Ba 5d": 22, "In 5s": 6, "Ag 4d": 4, "the rest": 12}, "states_at_the_fermi_level_per_eV_per_atom_of_its_element": {"Ba 5d": 0.62, "Ag 4d": 0.059, "In 5s": 0.088, "In 5p": 0.76}}, "structure": {"cell": {"a": 12.43, "b": 6.156, "c": 9.039, "beta": 126.67}, "sites": [["Ba", "4e", 0, 0.1199, 0.25], ["Ag", "8f", 0.0745, 0.3816, 0.9488], ["In", "8f", 0.21, 0.37, 0.7781]], "relaxed_in": "r²SCAN", "starting_structure": "a calculated one from the Alexandria database"}, "ground_state": {"method": "r²SCAN", "program": "our DFT code", "energy_above_hull_meV_per_atom": 61, "magnetic_order": "none"}, "notes_on_the_results": {"notes": ["Within 1.5 eV of the Fermi level the density of states, per eV and atom and averaged over about 0.1 eV, is highest (0.56) at −0.05 eV. It stays above half of that from −1.93 to +1.28 eV, which reaches beyond those 1.5 eV. Within 1.5 eV of the Fermi level it is lowest (0.25) at +1.40 eV.", "The remaining notes are on the crystal's structure and ground state.", "Another structure of this formula, one built by analogy with a form of BaAu₂In₂, in space group Pnma, lies 31 meV per atom below the crystal."]}, "run_times": {"this_property": ["Our DFT code, r²SCAN single point with density of states, 2 runs (10 atoms, 7×7×7 k-mesh, 13×13×13 k-mesh for the density of states): 2.4 to 3.0 min each on 16 vCPUs (Intel Xeon).", "Of these, the runs added for the analysis of the shells (methods run: r²SCAN) used 48 vCPU-minutes.", "Of these, the runs added for the analysis of the Fermi level (methods run: r²SCAN) used 38 vCPU-minutes.", "A calculation may also rest on runs that weren't added for it."]}}